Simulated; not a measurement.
{"formula": "Tl2NpGeS4", "space_group": "P2/m", "property": "Bader charges", "method": {"name": "r²SCAN+rVV10, with Bader's analysis of the density", "program": "our DFT code", "known_error": "In our tests on over 100 crystals, our DFT code's and VASP's mean charges of an element differed by 0.01 e in the median, and by about 0.3 e at most, in perchlorates, where our DFT code's match a calculation with all the electrons."}, "notes": ["Sites are numbered by element in the order of the structure's list, and are given only where an element's atoms differ by 0.05 e or more.", "A Bader charge is not an oxidation state: in a salt it's usually smaller, and in an alloy it also counts how the atoms share the space.", "Our own script averages the atoms' charges, and gives any maximum of the density on a bond between two like atoms of a non-metal or metalloid to those atoms.", "The values leave out spin–orbit coupling.", "The remaining notes are on the crystal's structure and ground state.", "A partly filled 5f shell has several states in r²SCAN, and a calculation can end in one that is up to 0.1 eV per atom above the lowest, with another gap and another ranking of the magnetic orders.", "The ground state's moments on neptunium are the spins alone, without the orbital moments that spin–orbit coupling brings. The real moments on neptunium, and their order, may be quite different, or they may vanish.", "r²SCAN puts the filled 5f levels of neptunium too high and the empty ones too low, so the real gap may be much wider than r²SCAN's.", "r²SCAN+rVV10 can choose the wrong magnetic order, or give one to a crystal that really has none."], "values": {"mean_charges_e": {"Tl": 0.59, "Np": 1.99, "Ge": 0.92, "S": -1.02}, "charges_of_unlike_sites_e": {"S1": -1.06, "S2": -0.98}, "mean_basin_volumes_Å3": {"Tl": 29.3, "Np": 19.2, "Ge": 17.0, "S": 26.6}}, "structure": {"cell": {"a": 6.899, "b": 3.996, "c": 7.637, "beta": 106.96}, "sites": [["Tl", "1a", 0, 0, 0], ["Tl", "1e", 0.5, 0.5, 0], ["Np", "1f", 0, 0.5, 0.5], ["Ge", "1g", 0.5, 0, 0.5], ["S", "2m", 0.2321, 0, 0.6973], ["S", "2n", 0.2622, 0.5, 0.3059]], "relaxed_in": "r²SCAN+rVV10", "starting_structure": "a calculated one from the Alexandria database"}, "ground_state": {"method": "r²SCAN+rVV10", "program": "our DFT code", "energy_above_hull_meV_per_atom": 78, "magnetic_order": "antiferromagnetic"}, "run_times": {"this_property": ["Our DFT code, r²SCAN+rVV10 single point with Bader charges (16 atoms, 100 k-points, spin-polarised): 1.8 min on 16 vCPUs (Intel Xeon)."]}}